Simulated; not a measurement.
{"formula": "Y2AgAu3", "space_group": "P4mm", "property": "orbital make-up of the electronic states", "method": {"name": "r²SCAN, with Löwdin's projections of the states", "program": "our DFT code", "known_error": "In our tests on 61 crystals, our DFT code and VASP agreed within 0.05 eV on a centre and 1 point on a share nine times in ten, but another choice of orbitals often changes a share by 10 to 60% of itself, and typically moves a centre by 0.1 eV, or by 0.3 for an early metal's d and 0.7 for a metal's p."}, "notes": ["Our DFT code projects the states on free atoms' orbitals, made orthogonal by Löwdin's method, and our own script averages over energy, so counts and shares are approximate.", "A shell's centre is the mean energy of the middle 80% of its filled states, over all its element's atoms, and its marks are the means around their 10% and 90% points. Its count includes its share of the bonds, so a formally empty shell has one too.", "Energies are from the Fermi level, and states are counted down to −12 eV, or −17 for Y 4d. A shell may have gaps between its marks, so its centre is a mean and needn't be a level. Weight in a distant band can pull a mark far out, and the centre too.", "Densities of states are of both spins, and are converged to about 5%, except beside narrow peaks and in dips. Those at the Fermi level are averaged over about 0.1 eV, so beside a steep edge they take in its tail.", "The d shell of Y is wide enough to take in part of the neighbours' states, so its weight in the filled states and at the Fermi level can be too high.", "These states are calculated without spin–orbit coupling, which would split Au 5d."], "caution": "Some of these results are doubtful; see the notes after them.", "values": {"filled_shells": {"Y 4d": {"electrons_per_atom": 2.2, "centre_eV": -2.84, "lower_mark_eV": -6.0, "upper_mark_eV": -0.4}, "Ag 4d": {"electrons_per_atom": 9.8, "centre_eV": -5.19, "lower_mark_eV": -6.0, "upper_mark_eV": -4.0}, "Au 5d": {"electrons_per_atom": 9.6, "centre_eV": -4.86, "lower_mark_eV": -5.9, "upper_mark_eV": -3.8}}, "states_at_the_fermi_level_per_eV_per_atom": 0.36, "mean_states_per_eV_per_atom_in_ranges_from_the_fermi_level": {"−1.5 to 0 eV": 0.36, "−0.3 to 0 eV": 0.35, "0 to 0.3 eV": 0.35, "0 to 1.5 eV": 0.38}, "shares_at_the_fermi_level_percent": {"Y 4d": 53, "Au 5d": 5, "Ag 4d": 1, "the rest": 41}, "states_at_the_fermi_level_per_eV_per_atom_of_its_element": {"Y 4d": 0.57, "Ag 4d": 0.02, "Au 5d": 0.034}}, "structure": {"cell": {"a": 3.733, "c": 9.034}, "sites": [["Y", "1a", 0, 0, 0], ["Y", "1b", 0.5, 0.5, 0.4897], ["Ag", "1a", 0, 0, 0.6693], ["Au", "1a", 0, 0, 0.3373], ["Au", "1b", 0.5, 0.5, 0.1591], ["Au", "1b", 0.5, 0.5, 0.8265]], "relaxed_in": "r²SCAN", "starting_structure": "a calculated one from the Open Quantum Materials Database"}, "ground_state": {"method": "r²SCAN", "program": "our DFT code", "energy_above_hull_meV_per_atom": 0, "magnetic_order": "none"}, "notes_on_the_results": {"notes": ["Within 1.5 eV of the Fermi level the density of states, per eV and atom and averaged over about 0.1 eV, is highest (0.85) at the upper end of that range. Within 1.5 eV of the Fermi level it is lowest (0.21) at +0.75 eV.", "The rest of the states lies in shells that aren't named, such as most elements' outer s, or in no orbital, as between the atoms. At the Fermi level it is so large that the named shells are a poor description. Most metals' empty p shells aren't projected on, so their neighbours' counts and shares take in part of that weight."]}, "run_times": {"this_property": ["Our DFT code, r²SCAN single point with density of states (6 atoms, 400 k-points, 2,592-point k-mesh for the density of states): 76 s on 4 vCPUs (AMD EPYC)."]}}